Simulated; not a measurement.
{"formula": "Cs3Ac2NpSe6", "space_group": "C2/m", "property": "refractive index and optical absorption", "method": {"name": "r²SCAN+rVV10 by independent particles, moved to HSE06's gap, without excitons, local fields, phonons or spin–orbit coupling", "program": "dft", "known_error": "We have no test on magnets, and in our tests on 54 other crystals with direct gaps over 1.2 eV, it missed the refractive index measured below the gap by 3% on average."}, "notes": ["In a magnet one shift for all transitions is crude, and those within an ion's own shell, which colour many such crystals, are missing. Its magnetic order, with its orbitals, has less symmetry than the given structure, and so adds to any difference between polarisations. Domains, or warmth, would average that part out. With Np, spin–orbit coupling could lower the edge by anything from almost nothing to about 1.2 eV, and no value from this spectrum is corrected for that. If p, d or f levels of Np form a band edge, spin–orbit coupling mixes them, which can brighten a weak or forbidden transition, though not one that parity forbids, and can shrink the spread between polarisations. r²SCAN+rVV10 misplaces the f levels of Np, so the transitions from or to them are unreliable.", "Spin–orbit coupling, which is left out, splits a partly filled f shell, and may change the gap and this spectrum markedly.", "The onsets share the error of HSE06's gap. We have no test on such magnets, and in our tests on four magnetic dioxides of actinides HSE06 missed the measured gap by 0.3 eV on average.", "The remaining notes are on the crystal's structure and ground state.", "A partly filled 5f shell has several states in r²SCAN, and a calculation can end in one that is up to 0.1 eV per atom above the lowest, with another gap and another ranking of the magnetic orders.", "The ground state's moments on neptunium are the spins alone, without the orbital moments that spin–orbit coupling brings. The real moments on neptunium, and their order, may be quite different, or they may vanish.", "r²SCAN puts the filled 5f levels of neptunium too high and the empty ones too low, so the real gap may be much wider than r²SCAN's.", "With spin–orbit coupling a gap in r²SCAN+rVV10 is usually too narrow, so it needn't be nearer the real one than the gap without.", "r²SCAN+rVV10 can choose the wrong magnetic order, or give one to a crystal that really has none."], "caution": "The crystal's structure or ground state is in some doubt; see the notes after the results.", "structure": {"cell": {"a": 7.821, "b": 13.545, "c": 8.738, "beta": 107.34}, "sites": [["Cs", "2a", 0, 0, 0], ["Cs", "4g", 0, 0.3309, 0], ["Ac", "4h", 0, 0.1663, 0.5], ["Np", "2d", 0, 0.5, 0.5], ["Se", "4i", 0.2448, 0, 0.6969], ["Se", "8j", 0.2257, 0.3397, 0.6955]], "relaxed_in": "r²SCAN+rVV10", "starting_structure": "a calculated one from the Alexandria database"}, "values": {"refractive_index_at_long_wavelengths": 2.17, "electronic_permittivity": 4.7, "refractive_index_at_589_nm": 2.3, "refractive_index_at_589_nm_by_polarisation": {"perpendicular to the ab plane": 2.2, "at 28° from b": 2.31, "at 28° from a": 2.38}, "birefringence_at_long_wavelengths": 0.11, "birefringence_at_589_nm": 0.186, "abbe_number": null, "onset_of_direct_absorption_at_1_per_μm_eV": 2.44, "onset_above_band_gap_eV": 0.15, "onset_of_direct_absorption_at_10_per_μm_eV": 3.95, "direct_absorption_at_589_nm_per_μm": 0, "efficiency_of_an_ideal_solar_cell_0.5_μm_thick_by_direct_absorption_percent": 12.6}, "ground_state": {"method": "r²SCAN+rVV10", "program": "dft", "energy_above_hull_meV_per_atom": 6, "magnetic_order": "antiferromagnetic"}, "notes_on_the_results": {"notes": ["Every transition is moved up by 0.99 eV, which makes the least direct gap 2.34 eV, as in HSE06. The band gap in HSE06 is 2.29 eV, and without phonons nothing is absorbed between the two.", "The transition across r²SCAN+rVV10's least direct gap is forbidden or nearly so: its Kane energy 2|p|²/m is under 0.01 eV. The first transition at that point whose mean Kane energy is 1 eV or more lies 1.56 eV higher.", "Some polarisation reaches 1 per μm at 2.41 eV, and at 2.63 eV all of them do, a spread of 0.23 eV. The first polarisation lies at 29° from a and the last at 42° from c, 90° apart.", "Up to 9 eV, the mean ε₂, smoothed by 0.1 eV, has peaks of 0.84 at 3.0 eV, 4.6 at 5.3 eV and 7.6 at 7.8 eV.", "The mean index rises by 0.1706 from 656 to 486 nm, for an Abbe number of 7.6, which doesn't count, since the crystal absorbs at or near those wavelengths.", "Sunlight (AM1.5G) offers 9.1 mA/cm² above the band gap of 2.29 eV, of which a film 500 nm thick on a mirror, with no reflection at its front, absorbs 6.9 by direct transitions. With only the radiative loss of a perfect absorber with that gap, a film's efficiency would be 12.6%.", "The remaining notes are on the crystal's structure and ground state.", "The ground state's band edges weren't searched for again with spin–orbit coupling, so its gap with that may be too wide."]}, "run_times": {"this_property": ["HSE06 single point with band energies, 2 runs (24 atoms, 6 k-points, bands at 3 k-points, spin-polarised): 41 to 92 min each on 32 vCPUs (Intel Xeon).", "PBEsol+U single point, 2 runs (24 atoms, 4 k-points, spin-polarised): 2.0 to 11 min each on 4 vCPUs (Intel Xeon).", "PBEsol+U search for the lowest filling of the orbitals (24 atoms, 4 k-points, spin-polarised, light settings): 4.8 min on 16 vCPUs (Intel Xeon).", "r²SCAN+rVV10 single point with independent-particle optics, with its SCF unconverged, 2 runs (24 atoms, 64 k-points, spin-polarised): 23 min (1 k-point for the optics, 113 empty bands) and 53 min (221 empty bands) on 16 vCPUs (Intel Xeon).", "r²SCAN+rVV10 single point with independent-particle optics, 2 runs (24 atoms, 64 k-points, spin-polarised): 36 min (1 k-point for the optics, 113 empty bands) and 1.8 h (221 empty bands, k·p interpolation between the k-points) on 32 vCPUs (Intel Xeon).", "Together these used 171 vCPU-hours."]}}